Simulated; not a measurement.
{"formula": "KNa2Ag3Cl6", "space_group": "C2/m", "property": "Bader charges", "method": {"name": "r²SCAN+rVV10, with Bader's analysis of the density", "program": "our DFT code", "known_error": "In our tests on over 100 crystals, our DFT code's and VASP's mean charges of an element differed by 0.01 e in the median, and by about 0.3 e at most, in perchlorates, where our DFT code's match a calculation with all the electrons."}, "notes": ["A Bader charge is not an oxidation state: in a salt it's usually smaller, and in an alloy it also counts how the atoms share the space.", "Our own script averages the atoms' charges, and gives any maximum of the density on a bond between two like atoms of a non-metal or metalloid to those atoms.", "The remaining notes are on the crystal's structure and ground state.", "r²SCAN+rVV10 puts Cu's and Ag's filled d levels too high, so such a compound's gap is typically 1 to 2 eV too narrow, and can close."], "structure": {"cell": {"a": 17.179, "b": 4.028, "c": 7.961, "beta": 101.62}, "sites": [["K", "2a", 0, 0, 0], ["Na", "4i", 0.3309, 0, 0.6605], ["Ag", "2c", 0, 0, 0.5], ["Ag", "4i", 0.3361, 0, 0.1686], ["Cl", "4i", 0.1665, 0, 0.5842], ["Cl", "4i", 0.1761, 0, 0.0902], ["Cl", "4i", 0.4984, 0, 0.2721]], "relaxed_in": "r²SCAN+rVV10", "starting_structure": "a calculated one from the Alexandria database"}, "values": {"mean_charges_e": {"K": 0.82, "Na": 0.88, "Ag": 0.61, "Cl": -0.74}, "mean_basin_volumes_Å3": {"K": 18.6, "Na": 9.3, "Ag": 19.8, "Cl": 28.9}}, "ground_state": {"method": "r²SCAN+rVV10", "program": "our DFT code", "energy_above_hull_meV_per_atom": 30, "magnetic_order": "none"}, "run_times": {"this_property": ["Our DFT code, r²SCAN+rVV10 single point with Bader charges (12 atoms, 162 k-points): 11 s on 16 vCPUs (Intel Xeon)."]}}